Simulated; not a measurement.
{"formula": "Ba2BiO4", "space_group": "I4/mmm", "property": "electric field gradients and quadrupole couplings", "method": {"name": "r²SCAN", "program": "dft", "known_error": "In our tests on 74 crystals, 83 quadrupole couplings of various elements lay typically 10% from the measured ones, and within 25% four times in five, though small ones can be far off."}, "notes": ["The gradients are for atoms at rest. Vzz is the tensor's principal value of largest size. A coupling is the size of eQVzz/h, for the isotope's tabulated quadrupole moment Q (Stone, IAEA, INDC(NDS)-0833, 2021, and for Bi arXiv:2503.19488). A site's number counts its element's sites in the structure's order. The gradients are calculated with harder PAW data than usual, which can change the gradients at elements other than Bi by about a tenth.", "Spin–orbit coupling is left out, which can move the gradients at and beside Bi. In our tests it moved some heavy elements' by next to nothing, and Bi's in Bi₂Se₃ by over half."], "caution": "Some of these results are doubtful; see the notes after them.", "structure": {"cell": {"a": 4.36, "c": 13.517}, "sites": [["Ba", "4e", 0, 0, 0.353], ["Bi", "2a", 0, 0, 0], ["O", "4c", 0, 0.5, 0], ["O", "4e", 0, 0, 0.1662]], "relaxed_in": "r²SCAN", "starting_structure": "a calculated one from the Open Quantum Materials Database"}, "values": {"sites": {"Ba": {"Vzz_1e21_V_per_m2": -9.41, "asymmetry": 0.0, "isotope": "137Ba", "quadrupole_coupling_size_MHz": 53.7, "highest_NQR_line_MHz": 26.8}, "Bi": {"Vzz_1e21_V_per_m2": -11.0, "asymmetry": 0.0, "Vzz_axis": "along c (towards a neighbouring O)", "isotope": "209Bi", "quadrupole_coupling_size_MHz": 113, "highest_NQR_line_MHz": 18.8}, "O1": {"Vzz_1e21_V_per_m2": 11.1, "asymmetry": 0.06, "isotope": "17O", "quadrupole_coupling_size_MHz": 6.85, "highest_NQR_line_MHz": 2.05}, "O2": {"Vzz_1e21_V_per_m2": 4.11, "asymmetry": 0.0, "isotope": "17O", "quadrupole_coupling_size_MHz": 2.54, "highest_NQR_line_MHz": 0.763}}}, "ground_state": {"method": "r²SCAN", "program": "dft", "energy_above_hull_meV_per_atom": 8, "magnetic_order": "none"}, "notes_on_the_results": {"notes": ["By Löwdin's projections, Bi's p orbital along the axis of Vzz holds 0.59 electrons, and the two across it 0.55 each on average. These counts move charge from anions to cations, so they compare only between sites with like neighbours, and to about 0.03 electron. In our tests an imbalance of under 0.2 electron followed the gradient poorly.", "At Ba, O1 and O2, a coarser mesh of k-points may change the gradient by up to a quarter, or by 0.04 × 10²¹ V/m² where it is small.", "The remaining notes are on the crystal's structure and ground state.", "The crystal lies 8 meV per atom above another structure of this formula, one built by analogy with a form of Sr₂IrO₄, in space group P1.", "By the formula's charges, its Bi has a partly filled s shell, so in the real crystal those ions may split into two valences and open a gap. In our tests BaBiO₃, SrBiO₃ and BiO₂ were metals with one Bi site, but had gaps in lower forms with two."]}, "run_times": {"this_property": ["r²SCAN single point with electric field gradients (7 atoms, 3,087 k-points, 800 eV cutoff): 13 s on 16 vCPUs (AMD EPYC).", "r²SCAN single point with electric field gradients (7 atoms, 1,728 k-points, 800 eV cutoff): 39 s on 4 vCPUs (AMD EPYC).", "r²SCAN single point (7 atoms, 800 k-points): 12 s on 4 vCPUs (AMD EPYC).", "Together these used 6.9 vCPU-minutes."]}}